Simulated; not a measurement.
{"formula": "Y5InSe4", "space_group": "I4/m", "property": "optical response and colour of a metal", "method": {"name": "r²SCAN+rVV10", "program": "dft", "known_error": "In our tests on 21 metals, its reflectance near 633 nm missed the measured one by 4 percentage points in the median, but by 19 to 28 in copper, TiN and AuAl₂, and in an earlier test by 38 in VN."}, "notes": ["The spectrum is that of independent particles, without local fields or spin–orbit coupling. The free electrons' damping isn't calculated, but taken as 0.1 eV. The transitions between bands are smeared by 0.1 eV, and their lifetimes, which would smooth peaks and dips, are left out.", "A reflectance is a flat surface's at normal incidence, and the colour is that of its mirror reflection in daylight. They and ε are means over polarisations. The film is free-standing and has that mean ε, and the sunlight is AM1.5G. The sphere is far smaller than the wavelength, and a value for a range is a mean over photon energy.", "The lowest plasmon is taken as the first energy at which ε₁ rises through zero with an ε₂ under 2, or under 5 if that zero is sharp. The strongest peak of energy loss can lie far higher. Over 8 eV ε₁ often grazes zero, so the plasmon can be many eV wide, and another zero could have counted. Its energy hasn't been tested against measurement."], "values": {"unscreened_plasma_energy_of_free_electrons_eV": 3.64, "least_unscreened_plasma_energy_over_polarisations_eV": 3.42, "polarisation_of_plasmon_and_onset": "along c", "lowest_plasmon_eV": 12.04, "interband_onset_eV": null, "reflectance_percent": {"450 nm": 35, "550 nm": 38, "633 nm": 41, "650 nm": 42}, "permittivity_at_633_nm": {"ε1": 0.67, "ε2": 10}, "interband_ε2": {"0.5 eV": 25, "0.75 eV": 17, "1 eV": 11, "1.25 eV": 11, "1.5 eV": 13, "2 eV": 9.7, "3 eV": 6.9, "5 eV": 5.4}, "colour_CIELAB": {"L*": 68, "a*": 1, "b*": 4, "C*": 4}, "sunlight_absorbed_by_an_opaque_piece_percent": 55, "daylight_through_a_10_nm_film_percent": 44, "width_of_hyperbolic_range_eV": 0.0, "absorption_of_a_small_sphere_in_water_um2_per_um3": {"400 to 700 nm": 24, "700 to 1350 nm": 10}, "mean_interband_ε2_from_800_to_2500_nm": 15}, "structure": {"cell": {"a": 9.245, "c": 5.836}, "sites": [["Y", "2a", 0, 0, 0], ["Y", "8h", 0.1972, 0.3997, 0], ["In", "2b", 0, 0, 0.5], ["Se", "8h", 0.1001, 0.6983, 0]], "relaxed_in": "r²SCAN+rVV10", "starting_structure": "a calculated one from the Alexandria database"}, "ground_state": {"method": "r²SCAN+rVV10", "program": "dft", "energy_above_hull_meV_per_atom": 0, "magnetic_order": "none"}, "notes_on_the_results": {"notes": ["The DFT code found the electrons' ground state again for the spectrum, with its own PAW datasets, at the structure that an earlier build had relaxed. The spectrum's ε₁ includes, at each photon energy, the part from the empty bands above those that are summed, and from the atoms' cores where their datasets allow that.", "The free electrons' plasma energy is 3.64 eV (3.4 across c and 4.0 along c). The plasmon is given for light polarised along c, where the crystal conducts best. That polarisation's ε₁ first rises through zero at 1.08 eV, but with an ε₂ of 9.8 that is too damped to count as a plasmon. The lowest zero that is sharp, or has little loss, is the plasmon at 12.04 eV.", "For light polarised along c, the ε₂ of the transitions between bands is already over 1 at 0.3 eV, the lowest energy that is looked at, so no onset is given. A clear window, in which it stays under 1 just above the plasmon, is looked for only where the plasmon lies under 5 eV.", "Between 0.5 and 5 eV, a small sphere of it in water absorbs with its most prominent peak at 3.48 eV, where its cross-section for each volume is 40 μm² per μm³ and ε is 0.93 + 5.0i for the polarisation that absorbs most. The sphere's plasmon needs ε₁ near −3.5 and a small ε₂.", "From 1.61 eV to 1.93 eV, ε₁ is negative for one polarisation and positive for another, and that is the widest of several such stretches. But to count as hyperbolic it has to be larger in size than ε₂ in both, and no such range is 0.05 eV wide. Within that stretch it comes nearest at 1.80 eV, where ε is 1.0 + 11i across c and −0.50 + 11i along c.", "ε₁ only grazes zero at the plasmon of 12.04 eV, so a small change in ε₁ would remove that crossing. At energies just above the plasmon it stays under 0.01, and it turns negative again at 12.05 eV. Its widest positive stretch after that is from 15.02 eV to the spectrum's end, at 22.41 eV."]}, "run_times": {"this_property": ["r²SCAN+rVV10 single point with independent-particle optics (10 atoms, 256 k-points, 98 empty bands, k·p interpolation between 128 of the k-points): 41 s on 16 vCPUs (Intel Xeon)."]}}